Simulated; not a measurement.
{"formula": "CsKZrSe3", "space_group": "C2/c", "property": "electric field gradients and quadrupole couplings", "method": {"name": "r²SCAN+rVV10", "program": "dft", "known_error": "In our tests on 74 crystals, 83 quadrupole couplings of various elements lay typically 10% from the measured ones, and within 25% four times in five, though small ones can be far off."}, "notes": ["The gradients are for atoms at rest. Vzz is the tensor's principal value of largest size. A coupling is the size of eQVzz/h, for the isotope's tabulated quadrupole moment Q (Stone, IAEA, INDC(NDS)-0833, 2021). A site's number counts its element's sites in the structure's order.", "The remaining notes are on the crystal's structure and ground state.", "The gap in r²SCAN+rVV10 is typically 20 to 30% too narrow, by our tests."], "structure": {"cell": {"a": 7.657, "b": 15.474, "c": 7.197, "beta": 104.1}, "sites": [["Cs", "4e", 0, 0.254, 0.25], ["K", "4e", 0, 0.5893, 0.25], ["Zr", "4e", 0, 0.9527, 0.25], ["Se", "4e", 0, 0.7911, 0.25], ["Se", "8f", 0.2222, 0.0445, 0.5053]], "relaxed_in": "r²SCAN+rVV10", "starting_structure": "a calculated one from the Alexandria database"}, "values": {"sites": {"Cs": {"Vzz_1e21_V_per_m2": -4.47, "asymmetry": 0.18, "isotope": "133Cs", "quadrupole_coupling_size_MHz": 0.371, "highest_NQR_line_MHz": 0.079}, "K": {"Vzz_1e21_V_per_m2": 1.13, "asymmetry": 0.76, "Vzz_axis": "at 90° to its shortest bond (to Se)", "isotope": "39K", "quadrupole_coupling_size_MHz": 1.65, "highest_NQR_line_MHz": 0.9}, "Zr": {"Vzz_1e21_V_per_m2": -3.91, "asymmetry": 0.43, "isotope": "91Zr", "quadrupole_coupling_size_MHz": 16.7, "highest_NQR_line_MHz": 4.83}, "Se1": {"Vzz_1e21_V_per_m2": 5.34, "asymmetry": 0.1}, "Se2": {"Vzz_1e21_V_per_m2": -2.54, "asymmetry": 0.54}}}, "ground_state": {"method": "r²SCAN+rVV10", "program": "dft", "energy_above_hull_meV_per_atom": 26, "magnetic_order": "none"}, "run_times": {"this_property": ["r²SCAN+rVV10 single point with electric field gradients (12 atoms, 96 k-points): 17 s on 16 vCPUs (Intel Xeon)."]}}